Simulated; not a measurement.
{"formula": "InAl3P4", "space_group": "P-43m", "property": "a dopant's or impurity's charge states, levels and formation energy", "of": {"defect": "Si on In's site"}, "series": ["Guests on In's site in InAl3P4 (P-43m)", "Si on In's site in different crystals"], "results": {"r²SCAN": {"method": {"name": "r²SCAN supercell at one k-point, searched from several starting structures in PBEsol, corrected for its size, and set against HSE06's band edges, with the energies of the states that are stable or nearly so from a larger supercell of 96 atoms", "program": "VASP 6.6.1 for the supercells and the alignment of the band edges, and our DFT code for the host's permittivities, gap in HSE06 and competing phases, with our own scripts for the search, the relaxations and the size correction", "known_error": "As it's run here, 16 levels of single donors were 0.12 eV from measured ones on average, or 39% of their mean depth. It gave no value for 4 more, which may be the harder ones. The tests of the method as it's run here weren't blind: the calculation, and our rules for which values count, were refined after results on those cases had been seen, though nothing was fitted to them. With earlier builds and no larger supercell, a blind test missed our pass mark on 20 donors, whose depths were 0.15 eV from measured ones on average (75% of the mean depth). Formation energies were checked only for 8 interstitial 3d metals in Si, and were 0.43 eV (16%) from measured ones on average, and mostly too low.", "formation_energies": "They are VASP's, all lowered by 0.01 eV, which is our DFT code's difference from it on single points at a charge of +1, each with its own elements. That is because VASP's PAW files here are lighter."}, "values": {"host_band_gap_in_HSE06_eV": 2.4, "stable_charges": [1, 0], "transition_levels": [{"charges": "+1/0", "rests_on": "a hydrogen-like model with r²SCAN's band mass", "above_valence_band_eV": 2.32, "below_conduction_band_eV": 0.08, "kind": "shallow donor"}], "formation_energy_with_fermi_level_at_valence_band_top_eV": {"+1": -1.26, "0": 1.06, "-1": 3.82}, "formation_energy_with_fermi_level_in_mid_gap_eV": -0.06, "growth_for_these_energies": {"favours_the_defect": "most", "chemical_potentials_from_elements_at_0_K_eV": {"Si": 0.0, "In": -0.39}, "in_equilibrium_with": ["the phases into which the crystal would decompose, in its place", "solid SiP from the Materials Project", "solid InP from the Materials Project"]}}, "bader_charges": {"method": "Bader's partition of r²SCAN's density in our DFT code, on VASP's structures and spins, in units of e. They are usually much smaller than formal charges.", "by_the_cell's_charge": {"+1": {"guest": 2.05, "atom_that_it_replaces": 0.95, "nearest_neighbours": [{"element": "P", "count": 4, "mean_charge": -1.99, "in_the_perfect_crystal": -1.89}]}}}, "second_code": {"method": "Our DFT code repeated the stable states in r²SCAN as single points on VASP's structures and spins, with its own PAW files and its own energies of the elements. It then searched each for a lower electronic state, with the spin free and the atoms held. The structures, the band edges, any change in a larger supercell and any hydrogen-like estimate are taken from the first calculation, so those aren't checked.", "formation_energy_from_the_elements_in_mid_gap": {"VASP_eV": 0.35, "dft_eV": 0.33, "difference_as_percent": -4.3}, "search_by_charge": {"+1": "It found no state more than 0.05 eV lower."}}}, "HSE06": {"method": {"name": "HSE06 supercell at one k-point, with the atoms relaxed from where r²SCAN left them after a search in PBEsol, and corrected for its size, with r²SCAN's changes of energy in a larger supercell of 96 atoms", "program": "Our DFT code, after the semilocal runs in VASP 6.6.1, with our own scripts for the search, the relaxations and the size correction", "known_error": "As it's run here, 19 levels of single donors were 0.10 eV from measured ones on average, or 32% of their mean depth. It gave no value for 1 more, which may be the harder ones. The tests of the method as it's run here weren't blind: the calculation, and our rules for which values count, were refined after results on those cases had been seen, though nothing was fitted to them. With an earlier build of VASP, no larger supercell and the atoms held, a blind test missed our pass mark on 20 donors, whose depths were 0.13 eV from measured ones on average (59% of the mean depth)."}, "values": {"host_band_gap_eV": 2.4, "stable_charges": [1, 0], "transition_levels": [{"charges": "+1/0", "rests_on": "a hydrogen-like model with r²SCAN's band mass", "above_valence_band_eV": 2.32, "below_conduction_band_eV": 0.08, "kind": "shallow donor"}]}}, "DD-RSH-CAM": {"method": {"name": "DD-RSH-CAM supercell at one k-point, with the atoms relaxed from where r²SCAN left them after a search in PBEsol, and corrected for its size, with r²SCAN's changes of energy in a larger supercell of 96 atoms", "program": "Our DFT code, after the semilocal runs in VASP 6.6.1, with our own scripts for the search, the relaxations and the size correction", "known_error": "As it's run here, 20 levels of single donors were 0.15 eV from measured ones on average, or 50% of their mean depth, and mostly too deep. The tests of the method as it's run here weren't blind: the calculation, and our rules for which values count, were refined after results on those cases had been seen, though nothing was fitted to them. With an earlier build of VASP, no larger supercell and the atoms held, a blind test missed our pass mark on 17 donors, whose depths were 0.19 eV from measured ones on average (79% of the mean depth)."}, "values": {"stable_charges": null, "transition_levels": null}}}, "agreement": "The functionals r²SCAN and HSE06 agree that this defect can turn positive (a donor level), and that it is stable at a charge of +1 and 0. A level counts here however deep it is, and needn't dope the crystal. The defect has no settled list of charges in DD-RSH-CAM. The one level that can be compared is (+1/0): r²SCAN and HSE06 make it shallow by the same hydrogen-like model, and differ by under 1% of the gap. Levels that aren't settled in DD-RSH-CAM are left out of this comparison, and may differ more. These results aren't independent: the hybrids start from r²SCAN's structures and spins, or from each other's, and try no other charge, and r²SCAN takes HSE06's band edges.", "formation_energy_from_the_elements_in_mid_gap": {"about": "The guest comes from its element at 0 K, and any atom that it replaces returns to its own, so no compound limits their chemical potentials. The Fermi level is in the middle of HSE06's gap, and each method has its own lowest charge there. The elements have r²SCAN's structures and magnetic orders in each method, but for weak moments and moves worth under 0.05 eV, and any change that r²SCAN found in a larger supercell is added in each. Unless it's noted otherwise, the r²SCAN and rev-vdW-DF2 values are VASP's, shifted by our DFT code's difference from it on single points in r²SCAN. The HSE06 value comes from the same code and supercells as its levels, with no dispersion forces. The rev-vdW-DF2 value comes from single points in VASP on r²SCAN's structures and spins, at each charge within 0.5 eV of the lowest in r²SCAN. HSE06's and rev-vdW-DF2's formation energies haven't been checked against measurements.", "r²SCAN": {"program": "VASP, shifted towards our DFT code", "charge": 1, "energy_eV": 0.33}, "HSE06": {"program": "our DFT code", "charge": 1, "energy_eV": 0.28, "by_charge_with_fermi_level_at_valence_band_top_eV": {"+1": -0.93}}, "rev-vdW-DF2": {"program": "VASP, shifted towards our DFT code", "charge": 1, "energy_eV": 0.05}, "agreement": {"on_the_sign": "too near zero to tell", "spread_eV": 0.28, "spread_as_percent_of_the_mean_size": 127}}, "explaining_quantities": {"about": "These are for the first supercell, and the charges that came out stable, except those whose energy is only an estimate. Each functional relaxes from the last one's structure, and stops once it's predicted to gain under 8 meV more (16 in r²SCAN, after its first step), so distances may be a few hundredths of an Å off its own minimum, or still the last one's. One k-point can split bonds that should be equal, by as much as 6% for a soft centre in a narrow gap, and so a splitting of that size doesn't show a real distortion. A guest's move off its site may be false too. Orbitals are Kohn–Sham ones at the supercell's one k-point, which misses the band edges, and count from that functional's own valence-band top with no correction for the cell's charge, so they aren't transition levels. The nearest atoms needn't all be bonded.", "host_band_edges_on_r²SCAN's_structure_with_the_mean_potentials_aligned": {"r²SCAN": {"valence_band_top_eV": 0.0, "conduction_band_bottom_eV": 2.06}, "HSE06": {"valence_band_top_eV": -0.28, "conduction_band_bottom_eV": 2.12}}, "host_static_permittivity_in_r²SCAN_principal_values": [10.2, 10.2, 10.2], "r²SCAN": {"moments_and_shares": "within VASP's atomic spheres", "nearest_atoms_of_the_replaced_atom_Å": {"P": [2.52, 2.52, 2.52, 2.52]}, "by_charge": {"+1": {"no_atom_moved_in_this_functional": true, "nearest_atoms_Å": {"P": [2.28, 2.28, 2.29, 2.29]}, "guest_off_its_site_Å": 0.02, "largest_move_of_a_host_atom_Å": 0.25, "the_cell's_moment_μB": 0, "highest_filled_orbital": {"eV": -0.45, "percent_on_the_guest": 0}, "lowest_empty_orbital": {"eV": 2.25, "percent_on_the_guest": 13}}}}, "HSE06": {"moments_and_shares": "Hirshfeld's and Voronoi's, in our DFT code", "nearest_atoms_of_the_replaced_atom_Å": {"P": [2.52, 2.52, 2.52, 2.52]}, "by_charge": {"+1": {"nearest_atoms_Å": {"P": [2.29, 2.3, 2.3, 2.3]}, "guest_off_its_site_Å": 0.02, "largest_move_of_a_host_atom_Å": 0.23, "the_cell's_moment_μB": 0, "highest_filled_orbital": {"eV": -0.49, "percent_on_the_guest": 0}, "lowest_empty_orbital": {"eV": 2.64, "percent_on_the_guest": 6}}}}, "DD-RSH-CAM": {"moments_and_shares": "Hirshfeld's and Voronoi's, in our DFT code", "nearest_atoms_of_the_replaced_atom_Å": {"P": [2.52, 2.52, 2.52, 2.52]}, "by_charge": {"+1": {"is_settled": false, "nearest_atoms_Å": {"P": [2.29, 2.29, 2.29, 2.3]}, "guest_off_its_site_Å": 0.01, "largest_move_of_a_host_atom_Å": 0.23, "the_cell's_moment_μB": 0, "highest_filled_orbital": {"eV": -0.49, "percent_on_the_guest": 0}, "lowest_empty_orbital": {"eV": 2.81, "percent_on_the_guest": 5}}, "0": {"is_settled": false, "nearest_atoms_Å": {"P": [2.29, 2.29, 2.31, 2.31]}, "guest_off_its_site_Å": 0.04, "largest_move_of_a_host_atom_Å": 0.24, "the_cell's_moment_μB": 1, "moment_on_the_guest_μB": 0.06, "highest_filled_orbital": {"eV": 2.28, "percent_on_the_guest": 6}, "lowest_empty_orbital": {"eV": 2.83, "percent_on_the_guest": 5}}}}}, "structure": {"host": {"relaxed_in": "r²SCAN", "relaxed_by": "our DFT code", "cell": {"a": 5.579}, "sites": [["In", "1a", 0, 0, 0], ["Al", "3c", 0, 0.5, 0.5], ["P", "4e", 0.261, 0.261, 0.261]], "starting_structure": "an ordered model of a disordered alloy, made by putting other elements into a structure from the Materials Project or the Crystallography Open Database and relaxing it with the learned potential PET-OMat"}, "defect_in_r²SCAN": {"supercell_vectors_Å": [[-5.579, -5.579, 5.579], [-5.579, 5.579, 5.579], [-5.579, 0.0, -11.159]], "the_16_nearest_atoms_from_the_guest_by_charge_Å": {"+1": [["P", -1.32, -1.31, 1.32], ["P", -1.32, 1.32, -1.32], ["P", 1.32, 1.32, 1.32], ["P", 1.33, -1.32, -1.32], ["Al", 0.04, -2.76, 2.75], ["Al", -0.03, -2.76, -2.75], ["Al", -0.03, 2.75, 2.77], ["Al", 0.04, 2.74, -2.77], ["Al", -2.76, 2.75, 0.04], ["Al", -2.76, -2.76, -0.04], ["Al", 2.77, 2.75, -0.04], ["Al", -2.76, -0.04, -2.76], ["Al", 2.76, -2.76, 0.04], ["Al", 2.77, -0.04, 2.75], ["Al", -2.76, 0.03, 2.78], ["Al", 2.76, 0.03, -2.78]]}}}, "notes": {"on all the methods": ["Charges from +1 to −1 were calculated, in a supercell of 48 atoms whose images lie 9.7 Å apart. There, at one mean-value k-point, away from Γ, VASP relaxed 28 defect structures with PBEsol, and then, with r²SCAN, the best at each charge that the defect held. A relaxation stops, often at its first step in the second functional, once it is predicted to gain under 4 meV more in the first or 8 meV in the second (16 after its first step), and that gain is counted. One that runs out of steps may have up to 50 meV left. The size correction (after Kumagai and Oba) uses a static permittivity of 10.2. Of the structures in PBEsol, 16 began from random distortions, at charges of +1 and −1, and eleven of these came to no usable end. Where PBEsol left other forms near the best there, the lowest few were relaxed in r²SCAN too. Last, one in PBEsol began from the best structure of a nearby charge. That stage found no clearly lower state that is counted.", "Every value leaves out spin–orbit coupling, which in r²SCAN narrows the host's gap by 0.04 eV (2%).", "The host was relaxed with its symmetry kept. On a coarser k-mesh that both codes took, VASP's gap with the supercell's PAW files differs from our DFT code's in HSE06 by +0.001 eV (+0.1%), and in DD-RSH-CAM by +0.004 eV (+0.1%).", "DD-RSH-CAM's share of exact exchange comes from the electronic permittivity in r²SCAN, and wasn't made self-consistent. Fitted to the screening in the random-phase approximation on r²SCAN's bands, its inverse range is 1.23 Å⁻¹.", "The search can still miss a lower structure. In 91 settled defects of a random sample, twelve further random starting structures at each charge that they held lowered the least energy at some Fermi level by over 0.1 eV in 11, in r²SCAN's first supercell. The median of those falls was 0.4 eV (17% of the gap), and the largest 1.9 eV. Counting unstable charges too, 27 of 424 states fell by over 0.1 eV. This record's values include no such further random structures.", "To scale any error here, 0.1 eV is 4.2% of this crystal's gap in HSE06. The tests and other runs of ours that the methods' notes cite mostly used earlier builds of the programs."], "on r²SCAN": ["Aligned by the mean electrostatic potential, HSE06's valence-band top lies 0.28 eV below r²SCAN's, and its conduction-band bottom 0.06 eV above r²SCAN's, whose gap is 2.06 eV with the supercell's settings. Unless it is said below, a deep level stays put while those edges move, so its depth changes by that edge's shift.", "With r²SCAN, VASP also relaxed the states that are stable or nearly so in a larger supercell, of 96 atoms whose images lie 13.7 Å apart, and corrected them likewise. That changed their energies by +0.05 eV at +1. The results include those changes, while the structures are the first cell's. Any other charge takes the change of the nearest one that was repeated. Counting from the valence-band top, the first cell alone gave (+1/0) shallow, about 0.078 eV from the conduction-band bottom by a hydrogen-like model.", "The level (+1/0) is shallow: no deeper state of its electron was found by a search that began in PBEsol, and a hydrogen-like model with a calculated band mass of 0.6 free-electron masses binds it by roughly 0.078 eV. No negative state was found to be stable in the gap (though the crossing (+1/−1) lies only 0.14 eV inside the conduction band).", "At a charge of +1, it has 4 P at 2.28 Å, where In had 4 P at 2.52 Å.", "At a charge of −1 it or the atoms near it can rearrange, but the best such structure that was found misses being stable by 0.36 eV where it comes nearest: it has 3 P at 2.29 Å, where In had 4 P at 2.52 Å (of which 1 P is now 3.53 Å away), and lies 1.2 Å off the site.", "These energies put the crystal 12 meV per atom above its competing phases of other formulas, which is within the functional's error, so it is taken as level with them, which narrows the chemical potentials' range or fixes them.", "With the Fermi level less than 1.26 eV above the valence-band top its energy is below zero, so it would form until it had pushed the Fermi level back.", "HSE06 often makes so wide a gap too narrow, by a few tenths of an eV or, in the widest, by over 2 eV, so levels may lie further from one edge or both than is given, and one just inside the true gap may be missed. The edges' error also passes into the formation energies of charged states, and of those with a shallow or localised carrier.", "The chemical potentials rest on energies at 0 K in r²SCAN, by our DFT code, of the elements, the host and any competing phases, each relaxed within its symmetry and searched for lower magnetic states in small cells. Those phases were picked from lists of known and predicted crystals by earlier calculations and learned potentials' estimates, so one may have been missed. Unmeasured cells that seem to be only the host with a little of the guest weren't counted.", "The formation energy depends only on the difference between the two chemical potentials, and other pairs may give the same.", "Only the nearest neighbours are listed, so longer bonds may be left out."], "on HSE06": ["Our DFT code then relaxed the perfect cell and three of the defect's structures in HSE06, on the same lattice. The perfect cell's atoms moved by up to 0.01 Å, which gained 0.00 eV, and the defect's structures were given the same moves beforehand. The valence-band top and the gap of 2.40 eV are HSE06's by our DFT code for the crystal's own cell, whose atoms were relaxed likewise, but on a k-mesh and with its symmetry kept. That hardly changed the gap.", "At each structure's end our DFT code searched for a lower electronic state, with the net spin free. The atoms were held in that search, so it can miss a state that is lower only once they have moved. For the states that count it found none more than 0.03 eV lower.", "With r²SCAN, VASP also relaxed the states that are stable or nearly so in a larger supercell, of 96 atoms whose images lie 13.7 Å apart, and corrected them likewise. That changed their energies by +0.05 eV at +1. HSE06 wasn't run in that cell, and its energies at those charges are given the same changes. Any other charge takes the change of the nearest one that was repeated.", "As the Fermi level rises through the gap, the defect's charge goes from +1 to 0. (+1/0) is shallow: no deeper state of its electron was found, and a hydrogen-like model with a calculated band mass of 0.6 free-electron masses binds it by roughly 0.078 eV. No negative state was found to be stable in the gap (though the crossing (+1/−1) lies only 0.12 eV inside the conduction band).", "Counting from the valence-band top, the study from r²SCAN's energies, in the same gap, has (+1/0) shallow, about 0.078 eV from the conduction-band bottom by a hydrogen-like model.", "At a charge of +1, it has 4 P at 2.30 Å, where In had 4 P at 2.52 Å.", "At a charge of −1 it can rearrange, but the best such structure that was found misses being stable by 0.31 eV where it comes nearest: it has 3 P at 2.29 Å, where In had 4 P at 2.52 Å (of which 1 P is now 3.48 Å away), and lies 1.2 Å off the site.", "The defect's own relaxation in HSE06 gained 0.01 eV at +1, 0.01 eV at 0 and 0.02 eV at −1.", "A shallow level's depth isn't the hybrid's own, since the model takes the mass and permittivity that the study in r²SCAN used. HSE06 often makes so wide a gap too narrow, by a few tenths of an eV or, in the widest, by over 2 eV, so levels may lie further from one edge or both than is given, and one just inside the true gap may be missed.", "Only the nearest neighbours are listed, so longer bonds may be left out."], "on DD-RSH-CAM": ["Our DFT code then relaxed the perfect cell and three of the defect's structures in DD-RSH-CAM, on the same lattice. The perfect cell's atoms hardly moved. The valence-band top and the gap of 2.55 eV are DD-RSH-CAM's by our DFT code for the crystal's own cell, whose atoms were relaxed likewise, but on a k-mesh and with its symmetry kept. That hardly changed the gap. DD-RSH-CAM's share of exact exchange falls from 100% at short range to 13% at long range, which is the inverse of the crystal's electronic permittivity, and is half way between at 0.4 Å.", "At each structure's end our DFT code searched for a lower electronic state, with the net spin free. The atoms were held in that search, so it can miss a state that is lower only once they have moved. For the states that count it found none more than 0.03 eV lower.", "With r²SCAN, VASP also relaxed the states that are stable or nearly so in a larger supercell, of 96 atoms whose images lie 13.7 Å apart, and corrected them likewise. That changed their energies by +0.05 eV at +1. DD-RSH-CAM wasn't run in that cell, and its energies at those charges are given the same changes. Any other charge takes the change of the nearest one that was repeated.", "Its levels in DD-RSH-CAM aren't settled, since at a charge of 0 a carrier has a wide orbital, which in so small a cell gains up to 0.2 eV too much by exchange with itself.", "Counting from the valence-band top, the study from r²SCAN's energies, in HSE06's gap of 2.4 eV, has (+1/0) shallow, about 0.078 eV from the conduction-band bottom by a hydrogen-like model.", "These further numbers aren't settled. By DD-RSH-CAM's own states, at +1, 0 and −1, (+1/0) lies 0.13 eV below the conduction-band bottom. The energy of so spread an electron depends on the cell. At its one k-point, the perfect crystal's lowest empty level lies 0.43 eV above the conduction-band bottom, and the electron gains up to 0.23 eV by exchange with itself."]}, "run_times": ["HSE06 single point, with a search for lower states, in our DFT code (48 atoms): 54 s on 8 vCPUs (AMD EPYC).", "HSE06 relaxation, with a search for lower states, in our DFT code, 4 runs (48 atoms): 34 to 129 s each on 8 vCPUs (AMD EPYC).", "HSE06 band edges of the host in our DFT code, 2 runs (8 atoms): 5 to 9 s each on 16 vCPUs (AMD EPYC).", "HSE06 relaxation of the host's own cell in our DFT code (8 atoms): 13 s on 8 vCPUs (AMD EPYC).", "DD-RSH-CAM single point, with a search for lower states, in our DFT code (48 atoms): 67 s on 8 vCPUs (AMD EPYC).", "DD-RSH-CAM relaxation, with a search for lower states, in our DFT code, 4 runs (48 atoms): 33 to 232 s each on 8 vCPUs (AMD EPYC, Intel Xeon).", "DD-RSH-CAM band edges of the host in our DFT code, 2 runs (8 atoms): 6 to 10 s each on 16 vCPUs (AMD EPYC).", "DD-RSH-CAM relaxation of the host's own cell in our DFT code (8 atoms): 36 s on 8 vCPUs (Intel Xeon).", "HSE06 single point of a reference in our DFT code, 2 runs (1 to 2 atoms): 7 to 15 s each on 8 vCPUs (AMD EPYC).", "r²SCAN single point, with a search for lower states, in our DFT code, 2 runs (48 atoms): 22 to 25 s each on 8 vCPUs (AMD EPYC).", "r²SCAN single point of a reference in our DFT code, 2 runs (1 to 2 atoms): 2 to 4 s each on 8 vCPUs (AMD EPYC)."]}